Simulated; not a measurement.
{"formula": "C15H13BrN2O", "space_group": "P2_1", "property": "orbital make-up of the electronic states", "method": {"name": "r²SCAN+rVV10, with Löwdin's projections of the states", "program": "our DFT code", "known_error": "In our tests on 61 crystals, our DFT code and VASP agreed within 0.05 eV on a centre and 1 point on a share nine times in ten, but another choice of orbitals often changes a share by 10 to 60% of itself, and typically moves a centre by 0.1 eV, or by 0.3 for an early metal's d and 0.7 for a metal's p."}, "notes": ["Our DFT code projects the states on free atoms' orbitals, made orthogonal by Löwdin's method, and our own script averages over energy, so counts and shares are approximate.", "A shell's centre is the mean energy of the middle 80% of its filled states, over all its element's atoms, and its marks are the means around their 10% and 90% points. Its count includes its share of the bonds, so a formally empty shell has one too.", "What a shell has below the lowest energy that is counted, as in the 2s bands of N, O and F, is left out, so its count can be short.", "Energies are from the valence-band top, and states are counted down to −12 eV. A shell may have gaps between its marks, so its centre is a mean and needn't be a level. Weight in a distant band can pull a mark far out, and the centre too.", "The shares of the highest filled and the lowest empty state are means over any states that are degenerate with them. Those within 0.3 eV can differ, since a flatter band nearby can outweigh that state.", "The rest of the states lies in shells that aren't named, such as most elements' outer s, or in no orbital, as between the atoms.", "These states are calculated without spin–orbit coupling, which would split Br 4p.", "The remaining notes are on the crystal's structure and ground state.", "In a crystal of molecules, the gap in r²SCAN+rVV10 was typically 35 to 45% narrower than by G₀W₀ in our tests."], "values": {"filled_shells": {"C 2p": {"electrons_per_atom": 2.8, "centre_eV": -4.59, "lower_mark_eV": -9.2, "upper_mark_eV": -0.8}, "H 1s": {"electrons_per_atom": 0.7, "centre_eV": -5.74, "lower_mark_eV": -9.6, "upper_mark_eV": -2.6}, "O 2p": {"electrons_per_atom": 4.7, "centre_eV": -2.77, "lower_mark_eV": -6.3, "upper_mark_eV": -0.3}, "N 2p": {"electrons_per_atom": 3.8, "centre_eV": -4.26, "lower_mark_eV": -8.9, "upper_mark_eV": -0.7}, "Br 4p": {"electrons_per_atom": 5.0, "centre_eV": -2.28, "lower_mark_eV": -5.4, "upper_mark_eV": -0.9}}, "shares_within_0.3_eV_of_the_valence_band_top_percent": {"C 2p": 48, "O 2p": 23, "N 2p": 15, "Br 4p": 10, "H 1s": 1, "the rest": 2}, "shares_within_0.3_eV_of_the_conduction_band_bottom_percent": {"C 2p": 72, "N 2p": 19, "Br 4p": 2, "H 1s": 1, "O 2p": 1, "the rest": 5}, "shares_of_the_highest_filled_state_percent": {"C 2p": 45, "O 2p": 27, "N 2p": 16, "Br 4p": 8, "H 1s": 1, "the rest": 2}, "shares_of_the_lowest_empty_state_percent": {"C 2p": 73, "N 2p": 19, "Br 4p": 2, "H 1s": 1, "the rest": 5}}, "structure": {"cell": {"a": 6.516, "b": 7.793, "c": 12.976, "beta": 97.6}, "sites": [["C", "2a", 0.0282, 0.0083, 0.3088], ["C", "2a", 0.0513, 0.4632, 0.3013], ["C", "2a", 0.0908, 0.3185, 0.8722], ["C", "2a", 0.1165, 0.8613, 0.1574], ["C", "2a", 0.1084, 0.5637, 0.3887], ["C", "2a", 0.1257, 0.3301, 0.1374], ["C", "2a", 0.1509, 0.2204, 0.9729], ["C", "2a", 0.1757, 0.9557, 0.2473], ["C", "2a", 0.1787, 0.4661, 0.72], ["C", "2a", 0.1904, 0.4329, 0.23], ["C", "2a", 0.238, 0.372, 0.8102], ["C", "2a", 0.307, 0.6315, 0.4045], ["C", "2a", 0.3222, 0.0901, 0.9613], ["C", "2a", 0.3909, 0.5, 0.249], ["C", "2a", 0.4499, 0.5998, 0.3362], ["H", "2a", -0.006, 0.2445, 0.1405], ["H", "2a", -0.0001, 0.5895, 0.4433], ["H", "2a", 0.017, 0.1439, 0.989], ["H", "2a", 0.1036, 0.9099, 0.7133], ["H", "2a", 0.0749, 0.0827, 0.3786], ["H", "2a", 0.2314, 0.8192, 0.1095], ["H", "2a", 0.2939, 0.5066, 0.6719], ["H", "2a", 0.3373, 0.9885, 0.2696], ["H", "2a", 0.3997, 0.3392, 0.8321], ["H", "2a", 0.3727, 0.5444, 0.0111], ["H", "2a", 0.3954, 0.1531, 0.6491], ["H", "2a", 0.449, 0.7444, 0.9617], ["H", "2a", 0.5008, 0.4719, 0.1954], ["O", "2a", 0.2775, 0.9527, 0.9159], ["N", "2a", 0.2188, 0.3387, 0.0569], ["N", "2a", 0.4847, 0.6318, -0.0002], ["Br", "2a", 0.3895, 0.7729, 0.5216]], "relaxed_in": "r²SCAN+rVV10", "starting_structure": "a measured one from the Crystallography Open Database"}, "ground_state": {"method": "r²SCAN+rVV10", "program": "our DFT code", "energy_above_hull_meV_per_atom": 230, "magnetic_order": "none"}, "notes_on_the_results": {"notes": ["The remaining notes are on the crystal's structure and ground state.", "Its volume ends 7% smaller than in the measured structure from which it began. The calculation leaves out thermal and zero-point expansion."]}, "run_times": {"this_property": ["Our DFT code, r²SCAN+rVV10 single point with density of states (64 atoms, 48 k-points, 315-point k-mesh for the density of states): 5.4 min on 16 vCPUs (Intel Xeon)."]}}